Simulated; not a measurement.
{"title": "Selective deposition: binding and first reactions of Mo(PhEt)₂ [bis(ethylbenzene)molybdenum] on bare Cu(111)", "notation": "A star marks what is bound to the surface. PhEt is ethylbenzene.", "series": [{"series": "Selective deposition: Mo(PhEt)₂ [bis(ethylbenzene)molybdenum] on each surface", "what_changes": "the surface"}, {"series": "Selective deposition: each precursor on bare Cu(111)", "what_changes": "the precursor"}], "method": {"slab": "The slab was cut from the bulk crystal, with 4 atomic layers. The lowest 2 are held at the bulk's places. Its pattern was then repeated in a wider cell. For this record DFT relaxed all but the 54 held atoms of the slab's 108 (Cu₁₀₈), in a periodic cell of 13.08 by 13.08 Å at 120° (1.48 nm²) that is 30 Å high.", "dft": "Plane-wave PAW DFT, with a cutoff of 510 eV (around which the plane waves fade out), a 3×3 mesh of k-points shifted from Γ by 0.5 and 0.5 of a step, Gaussian smearing of 0.2 eV and a dipole correction. Each gas is one molecule in a box, at the same cutoff. Structures were converged on r²SCAN+rVV10's own forces, to 0.03 eV/Å unless a doubt says otherwise, by our optimiser, in which a learned potential only chooses the next point. Each energy is then a single point with a search for lower electronic states, magnetic ones included. The values in optB88-vdW, rev-vdW-DF2 and RPBE are such single points on r²SCAN+rVV10's structures, and not those methods' own minima or saddles. RPBE has no dispersion term, so can put a state that dispersion binds, as it does a large adsorbed molecule, far too high.", "search_for_poses": "Poses of the whole molecule were proposed by the learned potential PET-MAD-S 1.6.0 and another learned potential, from 240 starts and by brief heating. DFT relaxed 7 of the lowest. The bound state is the lowest that stayed whole, of those and of the reactions' own starts, and a lower one may exist.", "search_for_reactions": "The sorts of reaction were chosen by rule, from the molecule's groups and the face's sites. Each was searched with the potential PET-MAD (PET-MAD-S 1.6, learned from r²SCAN without spin), with D3(BJ) added, from many docked starts at a few sites of each kind and from the lowest poses, by climbing from half-made bonds and by driving them. DFT followed the likeliest paths of the likeliest sorts, going by their tops and by how firmly their products are held. A product is its own path's, and a lower one may lie at another site. A saddle has a negative curvature in DFT, and was followed down on both sides. No barrier was searched for between the gas, the bound state and a path's own start. A lower path, or another reaction altogether, may exist.", "warnings": "The optimiser's points go through the program's interface for dynamics, which can warn of a trajectory's energy whenever the search jumps to an unrelated structure. A real change of electronic state at a given structure shows against its single point, and is then listed as a doubt.", "states": "All of these are r²SCAN+rVV10's, unless a key names another method. An atom's number is its place in the cell, and a bonded neighbour is any atom within about 1.3 times the sum of the covalent radii, which at a saddle can be a mere contact. Energies count from the surface before the step, with any arriving gas far away. An imaginary wavenumber is from DFT's curvature along a direction that the optimiser's model gave, so its size is a lower limit. Atoms' moments are Hirshfeld's. Where a molecule has no bound empty level, its LUMO is a state of its box. A d band's centre is taken from 10 eV below the Fermi level to 5 eV above. The dipole is the whole cell's, and is positive where its positive end is on top. Lists of vibrations hold the other atoms still, and so can give a smaller imaginary one. Positions are those of the molecule and the atoms that hold it, with the vacuum along +z."}, "known_errors": ["This method's transition states missed our check against measurements: r²SCAN+rVV10 put 18 of 19, mostly of small molecules on silicon and metals, lower against the gas than experiments do, and was off by 0.38 eV on average (76% of their mean size, or 3.7 decades in a rate at 250 °C), and rev-vdW-DF2 by 0.30 eV (59%). A second check judged r²SCAN+rVV10's mean errors by pass marks that we fixed beforehand. Its measurements are mostly of small molecules, and its desorptions mostly of weakly bound ones, near 200 K. The 55 free-energy barriers to desorption from metals were 22% off, mostly too high, which passes, but is no better than guessing one value for all (rev-vdW-DF2 was 30% off, mostly too low, and misses). Without Au and Ag r²SCAN+rVV10's error is 32%, which would miss. The 31 on bare oxides and graphite were 18% off, which passes (rev-vdW-DF2 was 29% off, and misses). The 20 prefactors of desorption were 1.5 decades off, mostly too high, which only just passes, but is no better than guessing one value for all. The 16 free-energy barriers to a first reaction on metals were 26% off, mostly too low, which misses (rev-vdW-DF2 was 26% off, mostly too low, and misses). The 14 free-energy barriers to a layer's decomposition on metals were 51% off, mostly too high, which misses, and is no better than guessing one value for all (rev-vdW-DF2 was 50% off, and misses). The worst was four times too high, in a perfect layer that left its fragments no free site, and 3 more layers gave no value. The 10 chances that a precursor reacts at a collision were 4.2 decades off, too high in 8, which misses, and is no better than guessing one value for all (rev-vdW-DF2 was 4.0 decades off, too high in 8, and misses). About half of those references are our estimates from the dose that saturates a face, whereas the calculation is for its best site. The 12 chances that H₂ or CH₄ reacts at a collision with a metal were 1.6 decades off, too high in 12, which passes (rev-vdW-DF2 was 1.0 decades off, too high in 10, and passes). The 43 full layers' densities were 27% off, which misses. On metals the outcome was right for 42 of 43 molecules that react on heating, and 18 of 27 that leave whole, which misses. Another 5 of its slowest cases hadn't ended. No rate was checked for a precursor of Mo, Ru or Hf, on a native oxide, or for any precursor on a layer.", "In r²SCAN+rVV10, 39 bound states moved by 0.02 eV on average (1% of the binding), and by 0.2 eV at most. The tops of 34 fastest reactions moved by 0.11 eV (11% of the barrier): four were lower by 0.1 to 0.5 eV, and three were higher, the worst by 0.8 and 1.2 eV. Once a slower reaction's top fell by 0.5 eV, which made it the fastest. Both searches share their potentials and their rules for sites, so they can miss the same path.", "Outside the rates, energies are electronic ones, extrapolated to no smearing, with no zero-point, thermal or entropy terms and no spin–orbit coupling. They hold for this slab and coverage, and the slab's size wasn't varied for this case.", "The face is one ideal slab, without steps, defects or impurities other than any that its description names, and it carries one such molecule in each cell.", "These are calculated steps on ideal slabs, and no forecast of whether or where a film grows, even where the methods agree. A rule that we built on such steps called 22 of 50 published cases of selective deposition rightly (44%), where always saying “no selectivity” gets 25."], "doubts": ["Some of these results are doubtful; see the notes after them."], "binding": {"value": {"quantity": "adsorption energy, which is negative where it binds. With its sign turned it's the barrier to desorption, if none lies in the way of adsorption", "eV": {"r²SCAN+rVV10": -1.61, "optB88-vdW": -1.58, "rev-vdW-DF2": -1.34, "RPBE": 0.06}, "agreement": "The slab's 3 methods with dispersion agree on the sign, and span 0.27 eV, or 17% of r²SCAN+rVV10's value. RPBE, without dispersion, has the opposite sign to r²SCAN+rVV10."}, "relaxed_poses_above_the_lowest_in_r²SCAN+rVV10_eV": "0.00 (it reacted), 0.08, 0.27, 0.28, 0.88, 1.34, 1.35. These are the relaxations' own energies, before any search for a lower magnetic state.", "held_by": "its charge, as an ion, with no bond or hydrogen bond, going by distances", "shortest_distances_Å": {"its H to the face's Cu": 2.38}, "states": {"the surface alone": {"bonded_neighbours_Å": {"Cu90": "9 Cu at 2.50 to 2.52", "Cu105": "9 Cu at 2.50 to 2.52"}, "bader_charges_e": {"Cu90": -0.03, "Cu105": -0.03}, "work_function_eV": 4.94, "d_band_centres_from_the_fermi_level_eV": {"Cu90": -2.64, "Cu105": -2.65}, "dipole_e_Å": 0.01}, "the free molecule": {"bonded_neighbours_Å": {"Mo109": "12 C at 2.27 to 2.28", "H127": "C117 1.09", "H145": "C135 1.09"}, "bader_charges_e": {"Mo109": 1.01, "H127": 0.02, "H145": 0.02}, "homo_lumo_gap_eV": {"r²SCAN+rVV10": 1.87}}, "the bound molecule": {"bonded_neighbours_Å": {"Cu90": "9 Cu at 2.49 to 2.52", "Cu105": "9 Cu at 2.49 to 2.52", "Mo109": "12 C at 2.27 to 2.29", "H127": "C117 1.09", "H145": "C135 1.09"}, "bader_charges_e": {"Cu90": -0.04, "Cu105": -0.04, "Mo109": 1.2, "H127": 0.06, "H145": 0.06, "sum over the atoms from the gas": 0.41}, "moments_muB": {"cell": 0.62, "Cu90": 0.0, "Cu105": 0.0, "Mo109": 0.56, "H127": 0.0, "H145": 0.0}, "work_function_eV": 3.16, "dipole_e_Å": 1.46}}, "vibrations": {"method": "r²SCAN+rVV10, harmonic, with imaginary wavenumbers written as negative", "moving_atoms": "C16H20Mo", "zero_point_energy_less_the_reactants_eV": -0.01, "wavenumbers_per_cm": [3186, 3184, 3174, 3172, 3158, 3156, 3129, 3125, 3090, 3088, 3073, 3072, 3040, 3037, 3031, 3029, 2998, 2998, 2982, 2978, 1536, 1513, 1505, 1488, 1485, 1474, 1474, 1471, 1470, 1463, 1458, 1455, 1423, 1421, 1410, 1390, 1389, 1386, 1333, 1325, 1321, 1319, 1260, 1250, 1212, 1209, 1155, 1149, 1145, 1138, 1091, 1084, 1068, 1065, 1023, 1021, 1019, 1014, 1000, 999, 970, 969, 937, 933, 911, 887, 881, 861, 860, 845, 808, 801, 791, 783, 771, 765, 677, 676, 639, 618, 591, 564, 494, 478, 465, 433, 427, 393, 374, 365, 344, 341, 325, 317, 243, 230, 223, 222, 158, 111, 110, 88, 87, 66, 49, 45, 37, 32, 12, 6, 5]}}, "reactions": [{"sort": "scission of its Mo–PhEt bond", "equation": "Mo(PhEt)₂ → Mo(PhEt)* + PhEt*", "reacting_bonds": {"where_the_path's_search_began": "with the molecule's Mo brought to a Cu atom bonded to nine Cu, and its C to a Cu atom bonded to nine Cu", "bonds_to_break": ["Mo109–C112", "Mo109–C113", "Mo109–C114", "Mo109–C115", "Mo109–C116", "Mo109–C117"], "pairs_that_the_search_drew_together": ["Mo109–Cu82", "C113–Cu83"]}, "outcome": "One saddle was found on the path.", "doubts": ["Some of these results are doubtful; see the notes after them."], "values": [{"quantity": "barrier, from the bound molecule to the highest saddle", "eV": {"r²SCAN+rVV10": 1.44, "optB88-vdW": 1.56, "rev-vdW-DF2": 1.56, "RPBE": 2.4}, "agreement": "The slab's 3 methods with dispersion span 0.12 eV, or 8% of r²SCAN+rVV10's value."}, {"quantity": "energy of the highest saddle, from the reactants apart", "eV": {"r²SCAN+rVV10": -0.18, "optB88-vdW": -0.01, "rev-vdW-DF2": 0.22, "RPBE": 2.47}, "agreement": "The slab's 3 methods with dispersion disagree on the sign, and span 0.40 eV, or 222% of r²SCAN+rVV10's value. RPBE, without dispersion, has the opposite sign to r²SCAN+rVV10."}, {"quantity": "reaction energy with all the products on the surface, from the reactants apart", "eV": {"optB88-vdW": -1.43, "rev-vdW-DF2": -1.09, "RPBE": 1.03}}], "notes": ["Where two minima follow each other on the path, the saddle between them wasn't located. They can differ in conformation or in bonding."], "states": [{"state": "the path's start", "is": "a minimum", "energy_eV": -1.62, "lengths_Å": {"Mo109–C112": 2.29, "Mo109–C113": 2.27, "Mo109–C114": 2.28, "Mo109–C115": 2.27, "Mo109–C116": 2.27, "Mo109–C117": 2.28, "Mo109–Cu82": 4.73, "C113–Cu83": 3.41}, "bonded_neighbours_Å": {"Cu82": "9 Cu at 2.50 to 2.52", "Cu83": "9 Cu at 2.49 to 2.52", "Mo109": "12 C at 2.27 to 2.29", "C112": "C113 1.42, C117 1.42, C111 1.50, Mo109 2.29", "C113": "H123 1.09, C114 1.41, C112 1.42, Mo109 2.27", "C114": "H124 1.09, C113 1.41, C115 1.42, Mo109 2.28", "C115": "H125 1.08, C114 1.42, C116 1.42, Mo109 2.27", "C116": "H126 1.08, C117 1.42, C115 1.42, Mo109 2.27", "C117": "H127 1.08, C116 1.42, C112 1.42, Mo109 2.28"}, "bader_charges_e": {"Cu82": -0.03, "Cu83": -0.04, "Mo109": 1.2, "C113": -0.14, "C114": -0.12, "C115": -0.12, "C116": -0.13, "C117": -0.14, "sum over the atoms from the gas": 0.41}, "moments_muB": {"cell": 0.62, "Cu82": 0.0, "Cu83": 0.0, "Mo109": 0.56, "C112": 0.0, "C113": 0.0, "C114": 0.0, "C115": 0.0, "C116": 0.0, "C117": 0.0}, "work_function_eV": 3.16, "dipole_e_Å": 1.46}, {"state": "the saddle", "is": "a saddle", "energy_eV": -0.18, "lengths_Å": {"Mo109–C112": 2.5, "Mo109–C113": 3.05, "Mo109–C114": 3.04, "Mo109–C115": 2.44, "Mo109–C116": 2.24, "Mo109–C117": 2.26, "Mo109–Cu82": 3.2, "C113–Cu83": 2.44}, "imaginary_wavenumber_per_cm": 106, "bonded_neighbours_Å": {"Cu82": "9 Cu at 2.49 to 2.60", "Cu83": "9 Cu at 2.49 to 2.60", "Mo109": "10 C at 2.24 to 2.50", "C112": "C117 1.42, C113 1.44, C111 1.50, Mo109 2.50", "C113": "H123 1.09, C114 1.39, C112 1.44", "C114": "H124 1.10, C113 1.39, C115 1.42", "C115": "H125 1.08, C116 1.42, C114 1.42, Mo109 2.44", "C116": "H126 1.08, C117 1.42, C115 1.42, Mo109 2.24", "C117": "H127 1.08, C112 1.42, C116 1.42, Mo109 2.26"}, "bader_charges_e": {"Cu83": 0.08, "Mo109": 1.1, "C112": -0.11, "C113": -0.11, "C114": -0.07, "C115": -0.13, "C116": -0.12, "C117": -0.12, "sum over the atoms from the gas": 0.22}, "work_function_eV": 3.44, "dipole_e_Å": 1.24}, {"state": "intermediate 1", "is": "a minimum", "energy_eV": -0.73, "lengths_Å": {"Mo109–C112": 2.59, "Mo109–C113": 3.39, "Mo109–C114": 3.38, "Mo109–C115": 2.47, "Mo109–C116": 2.21, "Mo109–C117": 2.27, "Mo109–Cu82": 2.82, "C113–Cu83": 2.1}, "other_bonds_since_the_reactants": "Cu94–Mo109, Cu94–C115, Cu98–C114 and Cu99–Mo109 formed"}, {"state": "the path's end", "is": "a minimum", "lengths_Å": {"Mo109–C112": 5.93, "Mo109–C113": 7.05, "Mo109–C114": 6.78, "Mo109–C115": 6.19, "Mo109–C116": 4.85, "Mo109–C117": 4.69, "Mo109–Cu82": 2.38, "C113–Cu83": 4.86}, "bonded_neighbours_Å": {"Cu82": "9 Cu at 2.36 to 2.68, Mo109 2.38", "Cu83": "9 Cu at 2.45 to 2.56", "Mo109": "C135 2.23, C134 2.25, C130 2.25, C133 2.26, C132 2.27, C131 2.27, Cu82 2.38, Cu99 2.59, Cu100 2.67, Cu94 3.07", "C112": "C113 1.40, C117 1.40, C111 1.51", "C113": "H123 1.08, C112 1.40, C114 1.40", "C114": "H124 1.08, C115 1.39, C113 1.40", "C115": "H125 1.09, C114 1.39, C116 1.40", "C116": "H126 1.09, C117 1.39, C115 1.40", "C117": "H127 1.09, C116 1.39, C112 1.40"}, "bader_charges_e": {"Cu82": -0.27, "Cu83": -0.01, "Mo109": 0.96, "C112": -0.02, "C113": -0.03, "C114": -0.05, "C115": -0.04, "C116": -0.05, "C117": -0.04, "sum over the atoms from the gas": 0.46}, "moments_muB": {"cell": 0.72, "Cu82": 0.05, "Cu83": 0.0, "Mo109": 0.63, "C112": 0.0, "C113": 0.0, "C114": 0.0, "C115": 0.0, "C116": 0.0, "C117": 0.0}, "work_function_eV": 3.94, "dipole_e_Å": 0.82, "other_bonds_since_the_reactants": "Cu94–Mo109, Cu99–Mo109 and Cu100–Mo109 formed"}], "vibrations_at_its_top": {"method": "r²SCAN+rVV10, harmonic, with imaginary wavenumbers written as negative", "moving_atoms": "C16H20Mo", "wavenumbers_per_cm": [3185, 3182, 3169, 3160, 3160, 3147, 3093, 3091, 3075, 3072, 3052, 3040, 3036, 3008, 3002, 2999, 2959, 2925, 2925, 2910, 1535, 1519, 1492, 1486, 1482, 1482, 1478, 1466, 1462, 1455, 1448, 1431, 1428, 1415, 1410, 1393, 1392, 1376, 1333, 1326, 1309, 1299, 1256, 1249, 1211, 1202, 1153, 1144, 1128, 1108, 1086, 1082, 1069, 1065, 1031, 1021, 1019, 1007, 1003, 986, 971, 966, 942, 922, 908, 889, 874, 850, 847, 826, 800, 781, 775, 763, 736, 714, 648, 636, 615, 593, 564, 525, 490, 471, 457, 420, 414, 385, 362, 350, 340, 296, 243, 233, 222, 213, 196, 190, 168, 131, 102, 92, 85, 65, 61, 57, 45, 27, 22, 16, -114]}, "positions_Å": {"the saddle": "Cu82 -1.45 5.03 12.27; Cu83 -1.45 2.54 12.27; Mo109 -2.25 4.69 15.36; C110 1.42 1.46 15.74; C111 0.72 2.80 15.54; C112 -0.78 2.68 15.56; C113 -1.46 1.84 14.61; C114 -2.85 1.81 14.60; C115 -3.57 2.65 15.50; C116 -2.92 3.04 16.70; C117 -1.50 3.05 16.72; H118 2.51 1.59 15.72; H119 1.14 1.00 16.69; H120 1.18 0.75 14.94; H121 1.04 3.22 14.57; H122 1.03 3.51 16.31; H123 -0.89 1.06 14.10; H124 -3.39 1.03 14.06; H125 -4.65 2.68 15.44; H126 -3.49 3.25 17.59; H127 -0.97 3.32 17.62; C128 1.06 8.09 15.83; C129 0.64 6.63 15.63; C130 -0.83 6.43 15.82; C131 -1.77 6.94 14.89; C132 -3.16 6.82 15.04; C133 -3.70 6.20 16.18; C134 -2.79 5.84 17.22; C135 -1.39 5.91 17.02; H136 2.14 8.20 15.66; H137 0.55 8.74 15.12; H138 0.83 8.44 16.84; H139 1.19 5.98 16.32; H140 0.92 6.32 14.62; H141 -1.36 7.46 14.01; H142 -3.83 7.21 14.27; H143 -4.77 6.11 16.32; H144 -3.17 5.39 18.13; H145 -0.73 5.56 17.80", "the path's end": "Cu82 -1.39 4.95 11.92; Cu83 -1.45 2.52 12.17; Mo109 -2.03 5.71 14.08; C110 0.82 -1.36 15.64; C111 0.12 -0.02 15.48; C112 -1.37 -0.06 15.25; C113 -2.09 -1.26 15.16; C114 -3.48 -1.24 14.99; C115 -4.17 -0.04 14.91; C116 -3.45 1.16 14.97; C117 -2.07 1.14 15.12; H118 1.89 -1.21 15.79; H119 0.43 -1.92 16.49; H120 0.70 -1.98 14.74; H121 0.58 0.53 14.63; H122 0.31 0.61 16.35; H123 -1.58 -2.21 15.23; H124 -4.02 -2.18 14.95; H125 -5.25 -0.03 14.82; H126 -3.97 2.11 14.90; H127 -1.52 2.08 15.14; C128 0.07 8.73 17.05; C129 -0.07 8.02 15.70; C130 -1.25 7.09 15.68; C131 -2.54 7.57 15.29; C132 -3.67 6.71 15.30; C133 -3.53 5.36 15.73; C134 -2.27 4.88 16.16; C135 -1.14 5.74 16.13; H136 0.93 9.40 17.05; H137 -0.83 9.33 17.26; H138 0.19 8.02 17.86; H139 0.84 7.44 15.49; H140 -0.18 8.75 14.89; H141 -2.64 8.58 14.93; H142 -4.63 7.07 14.95; H143 -4.39 4.69 15.69; H144 -2.15 3.85 16.45; H145 -0.16 5.35 16.38"}, "notes_on_the_results": {"doubts": ["Mo109–C112, Mo109–C115, Mo109–C116 and Mo109–C117 parted between intermediate 1 and the path's end, where no saddle was located, so the saddles given are those of other parts of the step.", "A lower electronic state turned up at the path's start, and was relaxed there. The path itself was followed in a higher one.", "The relaxation of the arriving gas ran out of steps, with a largest force of 0.04 eV/Å.", "The single point of the path's end has a force of 0.24 eV/Å, where the run that made its structure had 0.02. That run had no spin, and the single point has moments."]}}, {"sort": "a reaction in which its Mo–C bond parts", "equation": "Mo(PhEt)₂ → MoC₈H₁₀* + C₈H₁₀*", "reacting_bonds": {"where_the_path's_search_began": "as in a pose that reacted while it was relaxed", "bonds_to_break": ["Mo109–C113"], "pairs_that_the_search_drew_together": ["Mo109–Cu108"], "bonds_free_to_break_or_stay": ["Mo109–C114", "Mo109–C112", "Mo109–C115", "Mo109–C117", "Mo109–C116"]}, "outcome": "One saddle was found on the path. The product has a lower form, which a learned potential found and DFT relaxed, and the way to it wasn't calculated. The reaction energy is that form's.", "doubts": ["Some of these results are doubtful; see the notes after them."], "values": [{"quantity": "barrier, from the bound molecule to the highest saddle", "eV": {"r²SCAN+rVV10": 1.45, "optB88-vdW": 1.58, "rev-vdW-DF2": 1.57, "RPBE": 2.42}, "agreement": "The slab's 3 methods with dispersion span 0.13 eV, or 9% of r²SCAN+rVV10's value."}, {"quantity": "energy of the highest saddle, from the reactants apart", "eV": {"r²SCAN+rVV10": -0.16, "optB88-vdW": 0.0, "rev-vdW-DF2": 0.23, "RPBE": 2.48}, "agreement": "The slab's 3 methods with dispersion disagree on the sign, and span 0.39 eV, or 244% of r²SCAN+rVV10's value. RPBE, without dispersion, has the opposite sign to r²SCAN+rVV10."}, {"quantity": "reaction energy with all the products on the surface, from the reactants apart", "eV": {"r²SCAN+rVV10": -1.63, "optB88-vdW": -1.45, "rev-vdW-DF2": -1.11, "RPBE": 1.04}, "agreement": "The slab's 3 methods with dispersion agree on the sign, and span 0.52 eV, or 32% of r²SCAN+rVV10's value. RPBE, without dispersion, has the opposite sign to r²SCAN+rVV10."}], "notes": ["Where two minima follow each other on the path, the saddle between them wasn't located. They can differ in conformation or in bonding."], "states": [{"state": "the saddle", "is": "a saddle", "energy_eV": -0.16, "lengths_Å": {"Mo109–C113": 3.05, "Mo109–Cu108": 3.22, "Mo109–C114": 3.03, "Mo109–C112": 2.5, "Mo109–C115": 2.44, "Mo109–C117": 2.26, "Mo109–C116": 2.24}, "imaginary_wavenumber_per_cm": 94, "bonded_neighbours_Å": {"Cu108": "9 Cu at 2.49 to 2.60", "Mo109": "10 C at 2.23 to 2.50", "C112": "C117 1.42, C113 1.44, C111 1.50, Mo109 2.50", "C113": "H123 1.09, C114 1.39, C112 1.44", "C114": "H124 1.10, C113 1.39, C115 1.42", "C115": "H125 1.08, C116 1.42, C114 1.42, Mo109 2.44", "C116": "H126 1.08, C117 1.42, C115 1.42, Mo109 2.24", "C117": "H127 1.08, C112 1.42, C116 1.42, Mo109 2.26"}, "bader_charges_e": {"Cu108": -0.09, "Mo109": 1.1, "C112": -0.11, "C113": -0.11, "C114": -0.07, "C115": -0.13, "C116": -0.12, "C117": -0.12, "sum over the atoms from the gas": 0.23}, "work_function_eV": 3.44, "dipole_e_Å": 1.24}, {"state": "the settled product", "bonded_neighbours_Å": {"Cu108": "9 Cu at 2.36 to 2.66, Mo109 2.39", "Mo109": "C135 2.24, C134 2.25, C130 2.25, C133 2.25, C132 2.27, C131 2.27, Cu108 2.39, Cu107 2.60, Cu106 2.64, Cu89 3.14", "C112": "C113 1.40, C117 1.40, C111 1.51", "C113": "H123 1.08, C112 1.40, C114 1.40", "C114": "H124 1.08, C115 1.39, C113 1.40", "C115": "H125 1.09, C114 1.39, C116 1.40", "C116": "H126 1.09, C117 1.39, C115 1.40", "C117": "H127 1.09, C116 1.39, C112 1.40"}, "bader_charges_e": {"Cu108": -0.27, "Mo109": 0.96, "C112": -0.02, "C113": -0.04, "C114": -0.05, "C115": -0.04, "C116": -0.05, "C117": -0.04}, "moments_muB": {"cell": 0.71, "Cu108": 0.05, "Mo109": 0.61, "C112": 0.0, "C113": 0.0, "C114": 0.0, "C115": 0.0, "C116": 0.0, "C117": 0.0}, "work_function_eV": 3.94, "dipole_e_Å": 0.82}], "notes_on_the_results": {"doubts": ["A lower electronic state turned up at the path's start and intermediate 1, and was relaxed there. The path itself was followed in a higher one.", "At the saddle none of the step's own bonds is clearly forming or breaking: each is either well beyond a bond's length or little changed by the unstable mode, in which H125 moves most. So it's either a very loose saddle or that of another motion on the way, such as a group's turning. Values that rest on it are this path's, and a better path may lie lower.", "The relaxation of the arriving gas ran out of steps, with a largest force of 0.04 eV/Å.", "The single point of the settled product has a force of 0.21 eV/Å, where the run that made its structure had 0.01. That run had no spin, and the single point has moments."]}}, {"sort": "scission of one of its C–H bonds", "equation": "Mo(PhEt)₂ → C₁₆H₁₉Mo* + H*, by C–H scission", "reacting_bonds": {"where_the_path's_search_began": "at a C bonded to two C, one H and one Mo, over one Cu atom", "bonds_to_break": ["C117–H127"], "pairs_that_the_search_drew_together": ["H127–Cu105", "C117–Cu105"]}, "outcome": "Two saddles were found on the path.", "doubts": ["Some of these results are doubtful; see the notes after them."], "values": [{"quantity": "barrier, from the bound molecule to the highest saddle", "eV": {"optB88-vdW": 1.59, "rev-vdW-DF2": 1.62, "RPBE": 2.18}}, {"quantity": "energy of the highest saddle, from the reactants apart", "eV": {"r²SCAN+rVV10": 0.0, "optB88-vdW": 0.01, "rev-vdW-DF2": 0.28, "RPBE": 2.24}, "agreement": "The slab's 3 methods with dispersion span 0.28 eV."}, {"quantity": "reaction energy with all the products on the surface, from the reactants apart", "eV": {"r²SCAN+rVV10": -1.86, "optB88-vdW": -1.23, "rev-vdW-DF2": -1.12, "RPBE": 1.77}, "agreement": "The slab's 3 methods with dispersion agree on the sign, and span 0.74 eV, or 40% of r²SCAN+rVV10's value. RPBE, without dispersion, has the opposite sign to r²SCAN+rVV10."}], "notes": ["Where two minima follow each other on the path, the saddle between them wasn't located. They can differ in conformation or in bonding."], "states": [{"state": "saddle 1", "is": "a saddle", "energy_eV": 0.0, "lengths_Å": {"C117–H127": 1.09, "H127–Cu105": 2.11, "C117–Cu105": 2.93}, "imaginary_wavenumber_per_cm": 146, "bonded_neighbours_Å": {"Cu105": "9 Cu at 2.48 to 2.56", "C117": "H127 1.09, C116 1.41, C112 1.41, Mo109 2.32", "H127": "C117 1.09"}, "bader_charges_e": {"Cu105": 0.0, "C117": -0.18, "H127": 0.05, "sum over the atoms from the gas": 0.33}, "moments_muB": {"cell": 0.34, "Cu105": 0.0, "C117": 0.0, "H127": 0.0}, "work_function_eV": 3.33, "dipole_e_Å": 1.32, "other_bonds_since_the_reactants": "Cu107–Mo109 formed, and Mo109–C113 and Mo109–C114 parted"}, {"state": "the path's end", "is": "a minimum", "energy_eV": -1.87, "lengths_Å": {"C117–H127": 3.03, "H127–Cu105": 2.94, "C117–Cu105": 2.15}, "bonded_neighbours_Å": {"Cu105": "C117 2.15, 9 Cu at 2.53 to 2.60, Mo109 2.60", "C117": "C116 1.45, C112 1.46, Cu105 2.15, Mo109 2.18", "H127": "Cu106 1.68, Mo109 1.78"}, "bader_charges_e": {"Cu105": 0.04, "C117": -0.36, "H127": -0.29, "sum over the atoms from the gas": -0.15}, "work_function_eV": 3.63, "dipole_e_Å": 1.08, "other_bonds_since_the_reactants": "Cu100–C114, Cu104–C115, Cu104–C116, Cu105–Mo109, Cu106–Mo109, Cu106–H127, Cu107–Mo109 and Mo109–H127 formed, and Mo109–C112, Mo109–C113, Mo109–C114, Mo109–C115 and Mo109–C116 parted"}], "notes_on_the_results": {"doubts": ["A lower electronic state turned up at the path's start, and was relaxed there. The path itself was followed in a higher one.", "At saddle 1 none of the step's own bonds is clearly forming or breaking: each is either well beyond a bond's length or little changed by the unstable mode, in which Mo109 moves most. So it's either a very loose saddle or that of another motion on the way, such as a group's turning. Values that rest on it are this path's, and a better path may lie lower.", "The relaxation of the arriving gas ran out of steps, with a largest force of 0.04 eV/Å."]}}], "rates": {"about": "Rates are by transition-state theory, from each named method's energies on r²SCAN+rVV10's structures, with a value for each temperature. The spread is the range of the methods' logarithms. rev-vdW-DF2 and optB88-vdW are close kin, so their agreement shows little. Gases are ideal, with their translation, rigid rotation, symmetry number and spin. Calculated vibrations are r²SCAN+rVV10's harmonic ones, of the whole molecule and of the surface's light atoms that it engages. A small imaginary one counts as real, and any under 50 cm⁻¹ is raised to that. Estimated vibrations come from a rule of ours, which turns a gas's rigid motions into soft vibrations and is fitted to calculated ones, so their prefactors are only typical ones. On 919 calculated states, most of them outside that fit, it misses the free energy's thermal part by 12% on average (about 13-fold in a rate at 280 °C), and by far more with bulky ligands, so it's shifted to match a like calculated state where there is one. Every site is taken to cover 0.2 nm², to match the calculated one, to ignore its neighbours and to trap each molecule that strikes it while it's empty. Desorption follows from that by detailed balance. “At once” marks a constant over kT/h, about 10¹³ s⁻¹, where this theory fails and no spread is given. A reaction's rate is how fast an unreacted site is converted for good, if that were its only reaction. A product can fall back until its by-product leaves, or until a further step uses it up, which is assumed to take a second. Only the time that a site spends unreacted is counted, so a rate can exceed that step's. An H atom that splits off an arriving molecule on a metal is assumed not to return. The rate includes the wait for a molecule, so it can't exceed the collisions, and methods that all reach that limit may still differ on the barrier. Tunnelling, other conformers and a weakly bound molecule's free gliding are left out, so the spread isn't the whole error. These are single steps on an ideal face, and not rates of growth.", "celsius": [150, 250, 350, 450], "gas_pressure_Pa": 10, "log10_collisions_with_a_site_per_second": [4.2, 4.1, 4.1, 4.0], "the_whole_molecule": {"vibrations": "calculated", "entropy_of_adsorption_J_per_mol_K_at_250_C_and_1_bar": -186, "desorption": {"log10_prefactor_per_second_at_250_C": 17.6, "arrhenius_activation_energy_eV_at_250_C": {"r²SCAN+rVV10": 1.53, "rev-vdW-DF2": 1.25, "optB88-vdW": 1.49}, "log10_rate_constant_per_second": {"r²SCAN+rVV10": [-0.6, 2.9, 5.2, 6.9], "rev-vdW-DF2": [2.7, 5.6, 7.5, 8.8], "optB88-vdW": [-0.2, 3.3, 5.6, 7.2], "spread": [3.3, 2.7, 2.3, 1.9]}}, "log10_share_of_sites_taken_if_it_did_not_react": {"r²SCAN+rVV10": [0.0, 0.0, -1.2, -2.9], "rev-vdW-DF2": [0.0, -1.5, -3.4, -4.8], "optB88-vdW": [0.0, -0.1, -1.5, -3.1], "spread": [0.0, 1.5, 2.2, 1.9]}}, "reactions": [{"equation": "Mo(PhEt)₂ → Mo(PhEt)* + PhEt*", "note": "By r²SCAN+rVV10 at 350 °C its product mostly falls back, so its rate rests on the assumed further step, and would be higher if that is quicker, as when its parts move apart on the metal or one of them desorbs.", "vibrations": "calculated", "over_its_transition_state_from_the_bound_molecule": {"log10_prefactor_per_second_at_250_C": 12.8, "arrhenius_activation_energy_eV_at_250_C": {"r²SCAN+rVV10": 1.37, "rev-vdW-DF2": 1.5, "optB88-vdW": 1.5}, "log10_rate_constant_per_second": {"r²SCAN+rVV10": [3.2], "rev-vdW-DF2": [-5.1], "optB88-vdW": [-5.1]}}, "log10_reverse_rate_constant_per_second": {"rev-vdW-DF2": [-3.2, -0.4, 1.5, 2.9], "optB88-vdW": [-4.5, -1.5, 2.1]}, "log10_rate_of_first_reaching_its_product_per_site_per_second": {"r²SCAN+rVV10": [0.4, 0.3], "rev-vdW-DF2": [-5.1, -3.1, -2.7, -2.4], "optB88-vdW": [-5.1, -1.8, -0.9, -0.8]}, "log10_rate_per_site_per_second_if_it_were_the_only_reaction": {"rev-vdW-DF2": [-5.1, -3.2, -4.2, -5.3], "optB88-vdW": [-5.1, -1.8, -3.0]}}, {"equation": "Mo(PhEt)₂ → MoC₈H₁₀* + C₈H₁₀*", "note": "By r²SCAN+rVV10 at 450 °C its product mostly falls back, so its rate rests on the assumed further step, and would be higher if that is quicker, as when its parts move apart on the metal or one of them desorbs.", "vibrations": "calculated and estimated", "over_its_transition_state_from_the_bound_molecule": {"log10_prefactor_per_second_at_250_C": 12.8, "arrhenius_activation_energy_eV_at_250_C": {"r²SCAN+rVV10": 1.39, "rev-vdW-DF2": 1.51, "optB88-vdW": 1.52}, "log10_rate_constant_per_second": {"r²SCAN+rVV10": [1.5, 3.1], "rev-vdW-DF2": [-5.2, -1.8], "optB88-vdW": [-5.3, -1.8, 2.2]}}, "log10_reverse_rate_constant_per_second": {"r²SCAN+rVV10": [-5.0, -1.8, 0.3, 1.8], "rev-vdW-DF2": [1.2, 2.7], "optB88-vdW": [0.4]}, "log10_rate_of_first_reaching_its_product_per_site_per_second": {"r²SCAN+rVV10": [0.4], "rev-vdW-DF2": [-5.2, -3.2, -2.8, -2.5], "optB88-vdW": [-5.3, -0.9]}, "log10_rate_per_site_per_second_if_it_were_the_only_reaction": {"rev-vdW-DF2": [-5.2, -3.3, -4.1, -5.2], "optB88-vdW": [-5.3, -1.5, -2.8]}}, {"equation": "Mo(PhEt)₂ → C₁₆H₁₉Mo* + H*, by C–H scission", "note": "By r²SCAN+rVV10 at 450 °C its H could return within a second, so its rate holds only if that H is carried off.", "vibrations": "calculated and estimated", "over_its_transition_state_from_the_bound_molecule": {"log10_prefactor_per_second_at_250_C": 13.2, "arrhenius_activation_energy_eV_at_250_C": {"r²SCAN+rVV10": 1.57, "rev-vdW-DF2": 1.58, "optB88-vdW": 1.55}, "log10_rate_constant_per_second": {"rev-vdW-DF2": [-5.6, 0.4, 2.2], "optB88-vdW": [-5.2, 2.4]}}, "log10_reverse_rate_constant_per_second": {"rev-vdW-DF2": [-2.6, 2.7, 4.3], "optB88-vdW": [2.1, 4.0, 5.4]}, "log10_chance_that_a_colliding_molecule_reacts_before_it_leaves": {"rev-vdW-DF2": [-8.3, -7.6, -7.1, -6.6], "optB88-vdW": [-5.1, -5.0]}, "log10_rate_per_site_per_second_if_it_were_the_only_reaction": {"rev-vdW-DF2": [-5.6, -3.5, -3.0, -2.6], "optB88-vdW": [-5.2, -1.8, -0.8]}}]}, "notes_on_the_results": {"doubts": ["The bound molecule is an ion, with a Bader charge of +0.4 e and no bond to the face. Its periodic images repel it, so a lone one would bind more strongly.", "The relaxation of the free molecule ran out of steps, with a largest force of 0.04 eV/Å."]}, "run_times": ["placing of the adsorbate's starts, by geometry alone: 10 s on 4 vCPUs (AMD EPYC).", "relaxations with a learned potential, and not DFT, 2 runs (145 atoms): 1 to 45 s each on one shared H100.", "anneals by molecular dynamics, and relaxations with a learned potential, and not DFT, 5 runs (145 atoms): 49 to 83 s each on one shared H100.", "search for poses with the learned potential PET-MAD-S 1.6.0 and D3 (145 atoms): 3,227 s on 16 vCPUs (AMD EPYC).", "r²SCAN+rVV10 relaxation, with the learned potential PET-MAD choosing the steps, 10 runs (108 to 145 atoms): 86 to 1,783 s each on 32 vCPUs (AMD EPYC, Intel Xeon).", "r²SCAN+rVV10 single point, with a search for lower electronic states, 21 runs (108 to 145 atoms): 973 to 6,120 s each on 32 vCPUs (AMD EPYC, Intel Xeon).", "r²SCAN+rVV10 relaxation of a molecule in the DFT code, with the learned potential PET-MAD choosing the steps, 2 runs (37 atoms): 326 to 359 s each on 16 vCPUs (AMD EPYC).", "r²SCAN+rVV10 single point of a molecule in the DFT code, with a search for lower electronic states (37 atoms): 54 s on 16 vCPUs (AMD EPYC).", "r²SCAN+rVV10 relaxation, with the learned potential PET-MAD choosing the steps, 7 runs (145 atoms): 1,237 to 2,742 s each on 60 vCPUs (AMD EPYC, Intel Xeon).", "r²SCAN+rVV10 single point, with a search for lower electronic states, 10 runs (145 atoms): 592 to 2,521 s each on 60 vCPUs (AMD EPYC, Intel Xeon).", "search for the step's paths with the learned potential PET-MAD and D3(BJ), 2 runs (145 atoms): 3,870 to 8,196 s each on 16 vCPUs (Intel Xeon).", "r²SCAN+rVV10 search for saddles and their ends in the DFT code, with the learned potential PET-MAD choosing the steps, 6 runs (145 atoms): 4,725 to 24,643 s each on 32 vCPUs (AMD EPYC, Intel Xeon).", "r²SCAN+rVV10 search for saddles and their ends in the DFT code, with the learned potential PET-MAD choosing the steps, 3 runs (145 atoms): 18,863 to 24,636 s each on 60 vCPUs (AMD EPYC, Intel Xeon).", "rev-vdW-DF2 single point, with a search for lower electronic states, 3 runs (145 atoms): 521 to 1,396 s each on 60 vCPUs (AMD EPYC, Intel Xeon).", "optB88-vdW single point, with a search for lower electronic states, 3 runs (145 atoms): 355 to 880 s each on 60 vCPUs (AMD EPYC).", "RPBE single point, with a search for lower electronic states, 3 runs (145 atoms): 397 to 1,811 s each on 60 vCPUs (AMD EPYC, Intel Xeon).", "rev-vdW-DF2 single point of a molecule in the DFT code, with a search for lower electronic states (37 atoms): 45 s on 16 vCPUs (Intel Xeon).", "optB88-vdW single point of a molecule in the DFT code, with a search for lower electronic states (37 atoms): 25 s on 16 vCPUs (AMD EPYC).", "RPBE single point of a molecule in the DFT code, with a search for lower electronic states (37 atoms): 20 s on 16 vCPUs (AMD EPYC).", "rev-vdW-DF2 single point, with a search for lower electronic states (108 atoms): 496 s on 32 vCPUs (Intel Xeon).", "optB88-vdW single point, with a search for lower electronic states (108 atoms): 273 s on 32 vCPUs (AMD EPYC).", "RPBE single point, with a search for lower electronic states (108 atoms): 794 s on 32 vCPUs (Intel Xeon).", "rev-vdW-DF2 single points on 3 structures in the DFT code, with a search for lower electronic states, 3 runs (145 atoms): 1,665 to 2,088 s each on 60 vCPUs (AMD EPYC).", "optB88-vdW single points on 3 structures in the DFT code, with a search for lower electronic states, 3 runs (145 atoms): 1,191 to 5,188 s each on 60 vCPUs (AMD EPYC, Intel Xeon).", "RPBE single points on 3 structures in the DFT code, with a search for lower electronic states, 3 runs (145 atoms): 1,302 to 2,716 s each on 60 vCPUs (AMD EPYC, Intel Xeon).", "rev-vdW-DF2 single points on 4 structures in the DFT code, with a search for lower electronic states (145 atoms): 1,578 s on 60 vCPUs (AMD EPYC).", "optB88-vdW single points on 4 structures in the DFT code, with a search for lower electronic states (145 atoms): 1,480 s on 60 vCPUs (AMD EPYC).", "RPBE single points on 4 structures in the DFT code, with a search for lower electronic states (145 atoms): 2,168 s on 60 vCPUs (AMD EPYC).", "r²SCAN+rVV10 force constants by finite differences in the DFT code, 8 runs (145 atoms): 2,318 to 5,020 s each on 60 vCPUs (AMD EPYC).", "r²SCAN+rVV10 force constants by finite differences in the DFT code (37 atoms): 1,810 s on 16 vCPUs (AMD EPYC).", "r²SCAN+rVV10 force constants by finite differences in the DFT code, 32 runs (145 atoms): 1,284 to 3,284 s each on 32 vCPUs (AMD EPYC, Intel Xeon)."]}